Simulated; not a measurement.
{"material": "A free film of monoclinic (P2₁/c) ZrO2 with (-111) faces, 8 layers of cations thick, at its crystal's own lattice, bare", "series": ["A free film of monoclinic (P2₁/c) ZrO2 with (-111) faces, at its crystal's own lattice, bare. What changes is the thickness.", "A free film of a compound in the phase monoclinic (P2₁/c) with (-111) faces, 8 layers of cations thick, at its crystal's own lattice, bare. What changes is the compound.", "A free film of monoclinic (P2₁/c) ZrO2 with (-111) faces, 8 layers of cations thick, bare. What changes is the strain.", "A free film of monoclinic (P2₁/c) ZrO2 with (-111) faces, 8 layers of cations thick, at its crystal's own lattice, with both faces ended alike. What changes is the ending.", "A free film of ZrO2 with faces that come from the fluorite cube's {111}, 8 layers of cations thick, at its crystal's own lattice, bare. What changes is the phase and its face."], "method": "Plane-wave PAW DFT in VASP 6.6.1, with static nuclei and a 600 eV cutoff, on a neutral periodic film of Zr32O64 with 14 Å of vacuum and a dipole correction. It was cut from the crystal's r²SCAN+rVV10 structure (indexed on a cell of 5.130, 5.234 and 5.291 Å at 90.0°, 99.1° and 90.0°), with a face of 6.760 × 7.328 Å at 63.6°. Energies are on a 1×2 k-mesh that is shifted off Γ. Levels are on a 2×2 one with Γ, which can miss a band's edge, and so are HSE06's energies, as differences from r²SCAN+rVV10's. One-shot HSE06 is HSE06's energy and levels on r²SCAN+rVV10's orbitals, without self-consistency. There is no vibrational energy, substrate or electrode. The learned potential PET-MAD, with an electrostatic term of ours, relaxed 260 arrangements of a face on 1 cut between the layers of cations, with the inside held, and then 10 whole films. It also relaxed 3 starts made from the forms that like films take at another thickness or strain, in a smaller cell or in a like compound. With steps from PET-MAD, r²SCAN+rVV10 relaxed 1 structure. No larger cell was searched, and no other phase unless this film or a like one fell into it. Every atom was free, with no symmetry. The other functionals' values are single points on that structure and on its crystal's. By our own marks, a film keeps its phase if at most a twentieth of its middle layers' bonds break, as few are new, and as vectors they lie within 0.42 Å of the crystal's on average. A bond that moves by over 1.2 Å counts as broken.", "known_errors": ["r²SCAN+rVV10's bare surface energies, as means over Wulff shapes, against 17 measured on oxides, nearly all by calorimetry on powders: 28% off on average (our mark is 25%), and 7 are too large in size; the changes between them are 79% off (mark 50%), and 37 of 49 go the right way. This missed our marks. The measurements disagree too: monoclinic ZrO2 has 3.45 J/m² by its heat of solution (Radha et al., 2009), and 1.93 by that of adsorbing water (Drazin and Castro, 2015).", "r²SCAN+rVV10's shifts of the outer atoms, against 18 from diffraction on TiO2, Al2O3, MgO and ZnO: 64% off on average (our mark is 40%), and 12 are too large in size; 16 of 18 have the right sign. This missed our marks.", "The crystals' ionisation energies in HSE06, one-shot or self-consistent, against 9 from photoemission on oxides and GaN: 7% off on average (our mark is 10%), and 3 are too large in size; the changes between them are 71% off (mark 50%), and 24 of 27 go the right way. This missed our marks.", "A search with twice the effort, from another seed, found a lower form, by over 0.02 J/m², in 0 of 40 bare films that keep their phase. The largest gain was 0.00 J/m², or 0% of their mean surface energy.", "The records give the forms so found, but a film with no such start may have missed as much.", "In PBEsol, Quantum ESPRESSO's energies for each area differ from VASP's by 1.1% on average, in 82 of our bare films.", "On average over the 319 of our bare ZrO2 films that had both, one-shot HSE06 differs from self-consistent HSE06 by 0.2% in the energy for each area, +0.05 eV (+0.6%) in the ionisation energy and +0.12 eV (+2.4%) in the gap."], "thickness_at_the_crystal's_density_nm": 2.53, "r²SCAN+rVV10_phase": "Of the 134 bonds that its middle has as cut, it has broken 0, and it has made 0 new. As vectors they lie 0.02 Å from the crystal's. The coordination there is 6.7. So it keeps its phase.", "energies": {"about": "The film's energy over that of its crystal, for the area of its two faces, so it's their mean.", "surface_energy_J_per_m2": {"r²SCAN+rVV10": 1.362, "r²SCAN": 1.137, "PBEsol": 1.08, "LDA": 1.293, "one-shot HSE06": 1.041, "spread_as_percent_of_the_main_value": 24}, "the_compound's_usual_phase": "monoclinic (P2₁/c)", "the_film's_energy_over_that_phase's_crystal_meV_per_cation": {"r²SCAN+rVV10": 235.8, "r²SCAN": 196.9, "PBEsol": 187.0, "LDA": 223.8, "one-shot HSE06": 180.3}}, "r²SCAN+rVV10_stress": {"about": "The film's stress beyond its crystal's, as the mean of its two faces. It's positive where a face would shrink, and x is along the cell's first axis.", "surface_stress_N_per_m": {"xx": 3.67, "yy": 2.19, "xy": 0.15}}, "levels_eV": {"the_top's_vacuum_over_the_bottom's": {"r²SCAN+rVV10": 0.0, "r²SCAN": 0.0, "PBEsol": 0.0, "LDA": 0.0}, "about_the_edges": "Against the vacuum beside each face. The film's own edges are its last filled and first empty levels, wherever in the film they lie. The crystal's edges are those of the bulk, placed by the mean potential at the middle layers' cations, so they leave out surface states and confinement.", "the_film's_own_edges": {"r²SCAN+rVV10": {"top": {"ionisation_energy": 6.85, "electron_affinity": 2.99}, "bottom": {"ionisation_energy": 6.85, "electron_affinity": 2.99}, "gap": 3.86}, "one-shot HSE06": {"top": {"ionisation_energy": 7.6, "electron_affinity": 2.55}, "bottom": {"ionisation_energy": 7.6, "electron_affinity": 2.55}, "gap": 5.05}}, "the_crystal's_edges": {"r²SCAN+rVV10": {"top": {"ionisation_energy": 7.17, "electron_affinity": 3.02}, "bottom": {"ionisation_energy": 7.17, "electron_affinity": 3.02}, "gap": 4.15}, "one-shot HSE06": {"top": {"ionisation_energy": 7.9, "electron_affinity": 2.59}, "bottom": {"ionisation_energy": 7.9, "electron_affinity": 2.59}, "gap": 5.31}}}, "r²SCAN+rVV10_structure": {"about": "Coordinations are Hoppe's effective ones, with their weighted bond lengths. An anion's charge is Bader's, with its hydrogens'. A face's anions are those down to 1.2 Å under its outer layer of cations.", "space_group_within_0.05_A": "P-1", "its_cut_leaves_two_like_faces": true, "the_crystal": {"coordination": 6.7, "bond_A": 2.143, "bader_charge_e": 2.68, "anions": ["4 O on 3 cations at 2.10 Å, -1.31 e", "4 O on 4 cations at 2.21 Å, -1.36 e"]}, "layers_of_cations_from_the_top": {"coordination": [5.8, 6.8, 6.7, 6.7, 6.7, 6.7, 6.8, 5.8], "bond_A": [2.123, 2.143, 2.143, 2.143, 2.143, 2.143, 2.143, 2.123], "bader_charge_e": [2.64, 2.68, 2.68, 2.68, 2.68, 2.68, 2.68, 2.64]}, "spacings_between_them_A": [3.175, 3.164, 3.165, 3.164, 3.165, 3.164, 3.175], "their_changes_from_the_crystal's_percent": [0.5, 0.1, 0.1, 0.1, 0.2, 0.1, 0.5], "each_face's_anions_and_any_foreign_ones_inside": {"top": ["1 O on 2 cations at 1.98 Å, -1.21 e", "4 O on 3 cations at 2.15 Å, -1.34 e", "2 O on 4 cations at 2.20 Å, -1.36 e"], "bottom": ["1 O on 2 cations at 1.98 Å, -1.21 e", "4 O on 3 cations at 2.15 Å, -1.34 e", "2 O on 4 cations at 2.20 Å, -1.36 e"]}, "cell_A": [[6.76, 0.0, 0.0], [3.255, 6.566, 0.0], [0.0, 0.0, 38.6]], "fractional_positions": {"O": "0.8558 0.1309 0.8189; 0.2336 0.2635 0.8077; 0.7676 0.7749 0.8050; 0.4685 0.4424 0.7958; 0.2000 0.8045 0.7885; 0.8771 0.4487 0.7685; 0.4315 0.9729 0.7634; 0.7819 0.1045 0.7542; 0.1741 0.5141 0.7380; 0.5321 0.6268 0.7280; 0.0868 0.1508 0.7222; 0.7736 0.7981 0.7106; 0.4940 0.1759 0.6989; 0.1801 0.8204 0.6878; 0.7362 0.3472 0.6824; 0.0977 0.4676 0.6729; 0.4802 0.8699 0.6553; 0.8363 0.9960 0.6455; 0.3957 0.5186 0.6401; 0.0784 0.1670 0.6289; 0.8012 0.5408 0.6171; 0.4840 0.1888 0.6057; 0.0433 0.7119 0.6006; 0.3983 0.8381 0.5906; 0.7864 0.2352 0.5732; 0.1413 0.3613 0.5634; 0.7007 0.8847 0.5583; 0.3839 0.5326 0.5472; 0.1059 0.9067 0.5349; 0.7890 0.5546 0.5238; 0.3483 0.0778 0.5185; 0.7032 0.2042 0.5086; 0.0916 0.6007 0.4914; 0.4464 0.7271 0.4815; 0.0058 0.2504 0.4762; 0.6889 0.8982 0.4651; 0.4109 0.2724 0.4528; 0.0941 0.9203 0.4417; 0.6534 0.4436 0.4365; 0.0083 0.5697 0.4268; 0.3966 0.9665 0.4094; 0.7515 0.0928 0.3994; 0.3108 0.6160 0.3943; 0.9936 0.2640 0.3830; 0.7165 0.6376 0.3710; 0.3992 0.2861 0.3599; 0.9586 0.8087 0.3545; 0.3147 0.9349 0.3447; 0.6976 0.3366 0.3271; 0.0590 0.4572 0.3176; 0.6150 0.9841 0.3122; 0.3012 0.6286 0.3012; 0.0216 0.0063 0.2894; 0.7086 0.6536 0.2778; 0.2631 0.1776 0.2720; 0.6211 0.2905 0.2620; 0.0138 0.6995 0.2458; 0.3639 0.8314 0.2366; 0.9183 0.3557 0.2315; 0.5957 0.9999 0.2116; 0.3270 0.3618 0.2041; 0.0279 0.0294 0.1950; 0.5619 0.5409 0.1923; 0.9397 0.6735 0.1811", "Zr": "0.6001 0.1181 0.7960; 0.1134 0.5614 0.7890; 0.0643 0.1194 0.7820; 0.5543 0.6693 0.7818; 0.8949 0.4848 0.7137; 0.4130 0.9411 0.7078; 0.8527 0.0363 0.7027; 0.3781 0.4852 0.6957; 0.1980 0.8560 0.6319; 0.7227 0.3027 0.6249; 0.1575 0.4046 0.6208; 0.6816 0.8521 0.6143; 0.5022 0.2212 0.5498; 0.0273 0.6692 0.5432; 0.4625 0.7704 0.5389; 0.9877 0.2177 0.5320; 0.8071 0.5871 0.4680; 0.3324 0.0346 0.4610; 0.7675 0.1359 0.4568; 0.2924 0.5837 0.4502; 0.1133 0.9527 0.3857; 0.6372 0.4002 0.3792; 0.0722 0.5020 0.3751; 0.5971 0.9486 0.3681; 0.4171 0.3192 0.3043; 0.9426 0.7682 0.2973; 0.3822 0.8633 0.2922; 0.9003 0.3196 0.2863; 0.2412 0.1351 0.2182; 0.7313 0.6848 0.2180; 0.6820 0.2429 0.2110; 0.1955 0.6862 0.2040"}}, "run_times": ["a crystal's r²SCAN+rVV10 relaxation in VASP, with steps from PET-MAD (12 atoms): 274 s on 16 vCPUs (AMD EPYC).", "a search of the faces with the learned potential PET-MAD, 2 runs (96 atoms): 116 to 353 s each on 16 vCPUs (Intel Xeon).", "a film's r²SCAN+rVV10 relaxation in VASP, with steps from PET-MAD (96 atoms): 1,153 s on 32 vCPUs (AMD EPYC).", "relaxations with the learned potential PET-MAD (96 atoms): 43 s on 8 vCPUs (Intel Xeon).", "a film's single points in VASP, in r²SCAN+rVV10, r²SCAN, PBEsol and the LDA, with Bader's charges by critic2 (96 atoms): 1,687 s on 32 vCPUs (AMD EPYC).", "a film's one-shot HSE06 single point in VASP, after one in r²SCAN+rVV10 (96 atoms): 2,299 s on 32 vCPUs (AMD EPYC).", "a crystal's single points in VASP, in r²SCAN+rVV10, r²SCAN, PBEsol and the LDA, with Bader's charges by critic2 (12 atoms): 253 s on 8 vCPUs (AMD EPYC).", "a crystal's one-shot HSE06 single point in VASP, after one in r²SCAN+rVV10, 2 runs (12 atoms): 197 to 276 s each on 8 vCPUs (AMD EPYC).", "a crystal's single points in VASP, in r²SCAN+rVV10, r²SCAN, PBEsol and the LDA, with Bader's charges by critic2 (12 atoms): 179 s on 16 vCPUs (AMD EPYC)."]}